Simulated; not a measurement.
{"formula": "SrAgIrF6", "space_group": "P-31c", "property": "lattice thermal conductivity", "of": {"temperature_K": 300}, "method": {"name": "harmonic phonons by finite displacements in r²SCAN", "program": "Our DFT code for the forces and phonopy 4.13 for the interpolation, with our own scripts for the force constants and sums", "known_error": "In our tests of r²SCAN, 11 of 136 crystals with a measured structure had an imaginary mode, and in 7 crystals whose lowest mode was at 20i to 73i cm⁻¹, VASP's lay within 9 cm⁻¹ of it."}, "notes": ["The values leave out spin–orbit coupling.", "The remaining notes are on the crystal's structure and ground state.", "r²SCAN puts Cu's and Ag's filled d levels too high, so such a compound's gap is typically 1 to 2 eV too narrow, and can close.", "With spin–orbit coupling a gap in r²SCAN is usually too narrow, so it needn't be nearer the real one than the gap without."], "caution": "The crystal's structure or ground state is in some doubt; see the notes after the results.", "values": {"conductivity_W_per_m_K": null}, "structure": {"cell": {"a": 6.322, "c": 7.324}, "sites": [["Ag", "2b", 0, 0, 0], ["Sr", "2c", "1/3", "2/3", 0.25], ["Ir", "2d", "2/3", "1/3", 0.25], ["F", "12i", 0.0542, 0.3839, 0.6206]], "relaxed_in": "r²SCAN", "starting_structure": "a calculated one from the Alexandria database"}, "ground_state": {"method": "r²SCAN", "program": "our DFT code", "energy_above_hull_meV_per_atom": 76, "magnetic_order": "none"}, "notes_on_the_results": {"notes": ["No conductivity was calculated, since the Boltzmann equation needs every phonon to be real.", "There are imaginary modes at 3 of the 4 wavevectors that were calculated. The lowest calculated mode is 48i cm⁻¹ at Γ. It has 33% of its kinetic energy on F, 27% on Sr, 24% on Ag and 15% on Ir, and moves the atoms mostly along c. So the crystal would distort at 0 K, unless zero-point motion prevents it. Heat can make such a structure stable, which harmonic phonons can't show.", "The remaining notes are on the crystal's structure and ground state.", "The crystal's relaxation moved far from the starting structure."]}, "run_times": {"this_property": ["Our DFT code, r²SCAN single point (18 atoms, 192 k-points): 19 s on 4 vCPUs (AMD EPYC).", "Our DFT code, r²SCAN single point, 47 runs: from 18 s (18 atoms, 192 k-points) to 68 s (36 atoms, 96 k-points) on 16 vCPUs, summing to 34 min.", "Our DFT code, r²SCAN DFPT permittivity and Born charges with their ground state (18 atoms, 81 k-points, further k-points of its own for the field's response): 25 s on 16 vCPUs (AMD EPYC).", "phonopy, phonon spectrum and thermal properties from given force constants (18 atoms): 7 s on 4 vCPUs (AMD EPYC).", "phonopy, phonon density of states from given force constants (18 atoms): 4 s on 4 vCPUs (AMD EPYC).", "Together these used 9.3 vCPU-hours."]}}